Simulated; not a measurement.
{"formula": "Y3Ga12Al", "space_group": "P4/mmm", "property": "relaxed structure and formation energy", "method": {"name": "r²SCAN", "program": "dft", "known_error": "On alloys and other crystals with few anions or none in our tests, it missed measured formation enthalpies by 0.05 eV per atom and volumes by 1.5% on average. Its competing phases and elements may have used any of our builds. Put on one zero, their energies agreed within 0.13 meV per atom in nine of ten, but about one magnetic run in fifty ended in another state."}, "notes": ["A learned potential took the relaxation's first steps, and DFT finished it. No distortion of lower symmetry was looked for, except any that an order of spins or orbitals brings, so the crystal may be unstable against one.", "The hull is built from a list of measured and predicted phases of these elements, in the same method. Most of those were relaxed by a learned potential and then loosely by DFT, which in a few left the potential's cell as it was.", "In our tests the cohesive energies of 22 transition metals missed by 0.4 eV per atom on average, and a compound carries its elements' errors in proportion.", "The states at the Fermi level are averaged over about 0.1 eV.", "A label such as Y1 counts that element's sites, in the structure's order.", "The formation energy is relative to hcp Y (ferromagnetic in r²SCAN, unlike the real metal; the moments lower that metal by about 40 meV per Y atom), α-Ga and fcc Al.", "Our list of phases has no other structure of this formula, so none was compared."], "values": {"formation_energy_eV_per_atom": -0.36, "energy_above_hull_meV_per_atom": 85, "cohesive_energy_eV_per_atom": 3.49, "band_gap_eV": 0.0, "states_at_fermi_level_per_eV_per_atom": 0.33, "unenhanced_sommerfeld_coefficient_mJ_per_K2_per_mol_of_atoms": 0.78, "density_g_per_cm3": 6.26, "volume_Å3_per_atom": 18.74, "magnetic_order": "none", "dimensions_of_bonding": 3, "is_polar": false, "nearest_neighbours_Å": {"Ga–Al": 2.79, "Ga–Ga": 2.79, "Y–Ga": 3.0}, "neighbours": {"Y1 and Y2": "12 Ga at 3.00 to 3.05 Å [cuboctahedron]", "Ga1": "4 Y at 3.00 Å and 8 Ga at 3.02 Å [cuboctahedron]", "Ga2": "8 Ga at 2.79 Å and 4 Al at 3.00 Å [cuboctahedron]", "Ga3": "8 Ga (4 at 2.84 and 4 at 3.27 Å) and 4 Y at 3.01 Å [cuboctahedron]", "Ga4": "8 Ga (2 at 2.84, 4 at 3.00 and 2 at 3.02 Å) and 4 Y (2 at 3.02 and 2 at 3.04 Å) [cuboctahedron]", "Ga5": "8 Ga (2 at 2.79, 4 at 3.00 and 2 at 3.27 Å), 2 Al at 2.79 Å and 2 Y at 3.05 Å", "Al": "12 Ga (8 at 2.79 and 4 at 3.00 Å) [cuboctahedron]"}, "lowest_mixture_of_other_formulas": [{"formula": "YGa6", "space_group": "P4/nbm", "share_of_atoms": 0.525, "formation_energy_eV_per_atom": -0.345, "structure_is_from": "the Materials Project"}, {"formula": "Y3Ga8", "space_group": "C2/m", "share_of_atoms": 0.412, "formation_energy_eV_per_atom": -0.64, "structure_is_by_analogy": true}, {"formula": "Al", "share_of_atoms": 0.062}], "energy_above_that_mixture_meV_per_atom": 85}, "structure": {"cell": {"a": 4.239, "c": 16.687}, "sites": [["Y", "1a", 0, 0, 0], ["Y", "2g", 0, 0, 0.2599], ["Ga", "1c", 0.5, 0.5, 0], ["Ga", "1d", 0.5, 0.5, 0.5], ["Ga", "2h", 0.5, 0.5, 0.2421], ["Ga", "4i", 0, 0.5, 0.1291], ["Ga", "4i", 0, 0.5, 0.3916], ["Al", "1b", 0, 0, 0.5]], "relaxed_in": "r²SCAN", "before_relaxation": {"source": "a calculated one from the Alexandria database", "space_group": "P4/mmm", "cell": {"a": 4.246, "c": 17.098}, "sites": [["Y", "1a", 0, 0, 0], ["Y", "2g", 0, 0, 0.2539], ["Ga", "1c", 0.5, 0.5, 0], ["Ga", "1d", 0.5, 0.5, 0.5], ["Ga", "2h", 0.5, 0.5, 0.2458], ["Ga", "4i", 0, 0.5, 0.127], ["Ga", "4i", 0, 0.5, 0.3856], ["Al", "1b", 0, 0, 0.5]]}}, "notes_on_the_results": {"notes": ["No moments survive from a start with parallel spins."]}, "run_times": {"relaxation_and_ground_state": ["The learned potential PET-MAD, first guess at the structure, which DFT may not use (16 atoms): 13 s on 4 vCPUs (AMD EPYC).", "r²SCAN single point, 4 runs (16 atoms): from 15 s (144 k-points, light settings) to 28 s (288 k-points) on 4 vCPUs (AMD EPYC), summing to 86 s.", "r²SCAN relaxation, 2 runs (16 atoms): 18 s (288 k-points, 4 steps) and 20 s (243 k-points, 7 steps) on 16 vCPUs (AMD EPYC).", "r²SCAN single point with band energies (16 atoms, 243 k-points, bands at 100 k-points): 16 s on 16 vCPUs (AMD EPYC).", "Together these used 21 vCPU-minutes."]}}